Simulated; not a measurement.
{"fragment": "NH2", "formula": "H2N", "face": "ScSi(010)", "about": "Part of a network of reactions for the thermal atomic layer deposition of ScSi on itself. The slab was cut from the crystal at rev-vdW-DF2's lattice (a = 3.975, b = 9.870, c = 3.658 Å), and is 7.6 Å thick, with its lowest 50% of atoms held and Sc and Si outermost. In rev-vdW-DF2 it had the lowest surface energy of 26 endings of 9 low-index faces that aren't polar, each in its smallest cell, at chemical potentials midway between those of the film's equilibria with its two neighbouring solids. In rev-vdW-DF2's tests of this slab with Cl, CO and an adatom, a finer k-mesh than the energies' moved an energy of adsorption by up to 0.01 eV (0.6%), a wider cell (where the site was the same) by 0.007 eV (0.3%), and more held layers by 0.02 eV (1.1%), where the percentages are of those energies' mean size. Its low work function can bring the program's warning of density in the vacuum, but 7.5 Å more vacuum moved the energies of HN(CH₃)₂, CH₃ and Br by at most 0.001 eV (0.1% of their binding).", "method": "Plane-wave PAW DFT. rev-vdW-DF2 made the structures and vibrations, from starts that learned potentials proposed, and r²SCAN+rVV10, optB88-vdW and RPBE are single points on those structures. optB88-vdW is close kin to rev-vdW-DF2, so their agreement shows little, and RPBE has no dispersion, so it binds large fragments too weakly. A star marks what is adsorbed. Each fragment is alone in its cell on a clean face, where a film that grows is crowded and rough. Energies are electronic, with no zero-point energy unless they say so. The slab is Sc32Si32, with its lowest 32 atoms held, in a cell of 1.16 nm² by 22.5 Å, with a dipole correction. Its k-mesh is 2×2 shifted for structures and 3×3 for energies, which are extrapolated from a Gaussian smearing of 0.2 eV. Each energy had a search for lower electronic states. rev-vdW-DF2's also tested for a magnet, and the other methods have spin only where it found one. Free molecules and solids were relaxed in rev-vdW-DF2 too, in cells and meshes of their own, and each method has one cutoff for them and the slab. Atoms count as bonded within 1.22 times the sum of their covalent radii plus 0.1 Å, and hollows of different stacking aren't told apart. Wavenumbers are with the slab held still, so by the reduced mass the stretch of a bond to one of its atoms is too low, by up to about half where that atom is much the lighter.", "search": "The learned potential PET-MAD relaxed 32 starts, which were made by docking it at random sites. It then tried 16 changes to the lowest. Another learned potential relaxed 96 more starts. DFT relaxed 2 of the proposed structures.", "known_errors": ["Against 9 binding energies of H, O and small molecules on Ru, Rh and Ir, derived from measurements, the mean absolute error was 0.33 eV (29% of the mean size) in rev-vdW-DF2, 0.49 (43%) in r²SCAN+rVV10, 0.33 (29%) in optB88-vdW and 0.29 (25%) in RPBE. In rev-vdW-DF2, all of them were too strong. RPBE's error is mostly that of NH₃ and two alkanes, which it binds too weakly or not at all. In rev-vdW-DF2, 7 differences between them of over 0.2 eV (0.61 on average) were 25% off, and 100% had the right sign. So rev-vdW-DF2 missed our pass mark (0.2 eV and 25%, with differences under 50% off and 85% right in sign). Trends between faces are barely tested. No measured case had a halogen, a precursor or a large ligand, or was on Mo or a compound.", "A random 75 early fragments were searched again, about three times as hard and from another seed. In rev-vdW-DF2 that found a state over 0.1 eV lower (3% of a mean formation energy) in 6 of them, by at most 0.8 eV. The larger ones among them had had about 50 to 65 starts on PET-MAD, where later ones have 112."], "formation_energy_eV": {"reaction": "NH3(g) → NH2* + 0.5 H2(g)", "rev-vdW-DF2": -1.39, "r²SCAN+rVV10": -1.45, "optB88-vdW": -1.48, "RPBE": -1.01, "range": "0.47 eV, 35% of their mean size (0.09 eV without RPBE)", "signs": "agree"}, "in_rev-vdW-DF2": {"bonded": "N to 2 Sc", "bonds_to_the_slab_Å": {"N1–Sc(s)": [2.26, 2.26]}, "own_bonds_Å": {"N1–H2": 1.03, "N1–H3": 1.03}, "bader_charge_e": -0.71, "bader_charges_e": {"N1": -1.32, "H2": 0.31, "H3": 0.31}, "work_function_eV": {"clean": 2.93, "with_it": 2.92}, "d_band_centre_of_the_bonded_atoms_when_clean_eV": 1.38, "largest_move_of_a_slab_atom_Å": 0.27, "wavenumbers_cm-1": "167 245 363 508 611 664 1464 3313 3400", "poses_and_their_eV_above_it_on_the_structures_mesh": [["N to 2 Sc", 0.0], ["N to 2 Sc", 0.45]], "structure_Å": "N1 0.00 0.00 1.75; H2 -0.61 0.56 2.36; H3 0.61 -0.56 2.36; Sc(s) -1.10 -1.19 0.17; Sc(s) 1.10 1.19 0.17"}, "run_times": ["a search for a fragment's poses with the learned potential PET-MAD (67 atoms): 62 s on 16 vCPUs (AMD EPYC).", "relaxations with a learned potential, and not DFT (67 atoms): 14 s on one shared H100.", "rev-vdW-DF2 relaxation of a slab, 3 runs (64 to 67 atoms): 36 to 162 s each on 16 vCPUs (AMD EPYC, Intel Xeon).", "rev-vdW-DF2 single point on a slab, with a search for lower electronic states, 3 runs (64 to 67 atoms): 38 to 300 s each on 16 vCPUs (AMD EPYC, Intel Xeon).", "r²SCAN+rVV10 single point on a slab, with a search for lower electronic states, 2 runs (64 to 67 atoms): 127 to 267 s each on 16 vCPUs (Intel Xeon).", "optB88-vdW single point on a slab, with a search for lower electronic states, 2 runs (64 to 67 atoms): 47 to 64 s each on 16 vCPUs (AMD EPYC, Intel Xeon).", "RPBE single point on a slab, with a search for lower electronic states, 2 runs (64 to 67 atoms): 40 to 60 s each on 16 vCPUs (Intel Xeon).", "rev-vdW-DF2 force constants of an adsorbate by finite differences in the DFT code (67 atoms): 246 s on 16 vCPUs (AMD EPYC)."]}